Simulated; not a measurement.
{"formula": "La2Pt2O7", "space_group": "Fd-3m", "property": "electric field gradients and quadrupole couplings", "method": {"name": "r²SCAN", "program": "dft", "known_error": "In our tests on 74 crystals, 83 quadrupole couplings of various elements lay typically 10% from the measured ones, and within 25% four times in five, though small ones can be far off."}, "notes": ["The gradients are for atoms at rest. Vzz is the tensor's principal value of largest size. A coupling is the size of eQVzz/h, for the isotope's tabulated quadrupole moment Q (Stone, IAEA, INDC(NDS)-0833, 2021). A site's number counts its element's sites in the structure's order.", "Spin–orbit coupling is left out, which can move the gradients at and beside Pt. In our tests it moved some heavy elements' by next to nothing, and Bi's in Bi₂Se₃ by over half.", "The remaining notes are on the crystal's structure and ground state.", "In our tests on compounds of Rh, Ir, Pd, Pt or Au with oxygen or a halogen, the gap in r²SCAN was typically 30 to 50% narrower than HSE06's, which may itself be too wide."], "caution": "Some of these results are doubtful; see the notes after them.", "values": {"sites": {"La": {"Vzz_1e21_V_per_m2": -16.1, "asymmetry": 0.0, "Vzz_axis": "along ⟨111⟩ (towards a neighbouring O)", "isotope": "139La", "quadrupole_coupling_size_MHz": 80.2, "highest_NQR_line_MHz": 17.2}, "Pt": {"Vzz_1e21_V_per_m2": null}, "O1": {"Vzz_1e21_V_per_m2": 0.0}, "O2": {"Vzz_1e21_V_per_m2": 12.9, "asymmetry": 0.96, "isotope": "17O", "quadrupole_coupling_size_MHz": 7.99, "highest_NQR_line_MHz": 2.13}}}, "structure": {"origin_choice": 2, "cell": {"a": 10.541}, "sites": [["La", "16c", 0, 0, 0], ["Pt", "16d", 0.5, 0.5, 0.5], ["O", "8a", 0.125, 0.125, 0.125], ["O", "48f", 0.4188, 0.125, 0.125]], "relaxed_in": "r²SCAN", "starting_structure": "a calculated one from the Materials Project"}, "ground_state": {"method": "r²SCAN", "program": "dft", "energy_above_hull_meV_per_atom": 1, "magnetic_order": "none"}, "notes_on_the_results": {"notes": ["In 10²¹ V/m², Vzz comes out as +10.3 (asymmetry 0.00) at Pt. That isn't given as a value, since it's what is left of large parts that cancel, on which our codes have disagreed.", "Among the atoms of La, Vzz lies along 4 different directions.", "Where the asymmetry is near 1, Vzz's sign and axis say little."]}, "run_times": {"this_property": ["r²SCAN single point with electric field gradients (22 atoms, 5×5×5 k-mesh): 10 s on 4 vCPUs (AMD EPYC)."]}}